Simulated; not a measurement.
{"formula": "Pd2SnS3", "space_group": "P-3m1", "property": "magnetic moments under pressure", "method": {"name": "r²SCAN, from cells of slightly less and more volume with the shape and atoms relaxed, at 0 K", "program": "dft", "known_error": "In our tests of r²SCAN on three strongly magnetic metals, the net moment's fall with pressure was within 12% of the measured one in two of them, but three times too small in YFe₂, and in 29 crystals whose d ln m/d ln V was 1 or more, another meta-GGA found no magnetic order in half, and typically differed by a factor of two in the rest."}, "notes": ["The values leave out spin–orbit coupling.", "The remaining notes are on the crystal's structure and ground state.", "r²SCAN can give a metal moments that are too large, or that the real one lacks, and can choose the wrong order."], "structure": {"cell": {"a": 7.326, "c": 5.004}, "sites": [["Pd", "1a", 0, 0, 0], ["Pd", "3e", 0.5, 0, 0], ["Sn", "2d", "1/3", "2/3", 0.3989], ["S", "6i", 0.1765, 0.8235, 0.7608]], "relaxed_in": "r²SCAN", "starting_structure": "a calculated one from the Alexandria database"}, "values": {"log_moment_slope_with_log_volume": 4.0, "hydrostatic_bulk_modulus_GPa": 52.5}, "ground_state": {"method": "r²SCAN", "program": "dft", "energy_above_hull_meV_per_atom": 115, "magnetic_order": "ferromagnetic"}, "notes_on_the_results": {"notes": ["With 2% less and more volume (steps of 0.02 in ln V), and the shape and atoms relaxed, in the same magnetic order, the pressure changes by +1.15 and −0.94 GPa, which is a bulk modulus of 52.5 GPa. Each 1% of volume changes a by 0.24% and c by 0.52%.", "The integral of the spin density's size, which is 0.10 μB per atom, changes by −6.91% when squeezed and by +9.07% when stretched, so d ln m/d ln V is 4.00. The net moment changes by −0.041 and +0.056 μB per formula unit."]}, "run_times": {"this_property": ["r²SCAN relaxation in a fixed cell, 7 runs (12 atoms, 480 k-points, spin-polarised): from 22 s (2 steps) to 51 s (3 steps) on 16 vCPUs, summing to 4.2 min."]}}